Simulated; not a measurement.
{"step": "CCHCHC(O)CCHCHC* → CCHCHCO* + CCHCHC*", "face": "Pt(111)", "about": "Part of a network of reactions for the thermal atomic layer deposition of Pt on itself. The slab was cut from the crystal at rev-vdW-DF2's lattice (a = 3.954 Å), and is 6.8 Å thick, with its lowest 50% of atoms held. In rev-vdW-DF2's tests of this slab with Cl, CO and an adatom, a finer k-mesh than the energies' moved an energy of adsorption by up to 0.02 eV (1.5%), a wider cell (where the site was the same) by 0.03 eV (1.7%), and more held layers by 0.04 eV (2.7%), where the percentages are of those energies' mean size.", "method": "Plane-wave PAW DFT in our DFT code. rev-vdW-DF2 made the structures and vibrations, from starts that learned potentials proposed, and r²SCAN+rVV10, optB88-vdW and RPBE are single points on those structures. optB88-vdW is close kin to rev-vdW-DF2, so their agreement shows little, and RPBE has no dispersion, so it binds large fragments too weakly. A star marks what is adsorbed. Each fragment is alone in its cell on a clean face, where a film that grows is crowded and rough. Energies are electronic, with no zero-point energy unless they say so. The slab is Pt76, with its lowest 38 atoms held, in a cell of 1.29 nm² by 25 Å, with a dipole correction. Its k-mesh is 2×2 shifted for structures and 3×3 shifted for energies, which are extrapolated from a Gaussian smearing of 0.2 eV. Each energy had a search for lower electronic states. rev-vdW-DF2's also tested for a magnet, and the other methods have spin only where it found one. Wavenumbers are with the slab held still, so by the reduced mass the stretch of a bond to one of its atoms is too low, by up to about half where that atom is much the lighter. Reactants and products are each at their lowest found, and apart, from runs that aren't among those timed here. Atoms count as bonded within 1.22 times the sum of their covalent radii plus 0.1 Å, and hollows of different stacking aren't told apart.", "search": "The learned potential PET-MAD began 18 scans and 40 guesses with the bonds half made, and refined the lowest, which it also tried at 24 other places. Another learned potential climbed from 32 copies of the lowest tops. DFT tried 2 of the lowest paths, and a lower one may exist. Moves between sites and conformers are taken to be faster than the step. One calculator jumped between all these structures, which is the likely cause of any warning on its trajectory's energy.", "known_errors": ["Against 15 barriers of small molecules on Ru, Rh, Ir and NiAl, derived from measurements (three are those of functionals that match molecular beams, one of them RPBE), the mean absolute error was 0.41 eV (46% of the mean size) in rev-vdW-DF2, 0.50 (55%) in r²SCAN+rVV10, 0.35 (39%) in optB88-vdW and 0.16 (18%) in RPBE. On average rev-vdW-DF2 put the 7 from the gas 0.56 eV (77%) too low, the 5 splittings on the surface 0.29 eV (31%) too low and the 3 recombinations 0.28 eV (22%) too high. In rev-vdW-DF2, 29 differences between them of over 0.2 eV (0.87 on average) were 58% off, and 86% had the right sign. So rev-vdW-DF2 missed our pass mark (0.2 eV and 25%, with differences under 50% off and 85% right in sign). RPBE met it. Trends between faces are barely tested. No measured case had a halogen, a precursor or a large ligand, or was on Mo or a silicide.", "A random 162 steps were searched again on PET-MAD alone, about three times as hard and from another seed. In rev-vdW-DF2 its top was over 0.1 eV lower (about 14% of a typical barrier) in 24, and that much higher in 11. Only 10 of the lower ones were converged saddles that lead to the products, and those were at most 0.5 eV lower.", "As a test of the program alone, VASP made r²SCAN+rVV10 single points on the same structures for 1099 steps of smaller fragments without spin. Its barriers differed from our DFT code's by a mean 0.004 eV (0.6% of their mean size), and by at most 0.03."], "outcome": "The top is a saddle that was converged on DFT's forces, with a negative curvature along its mode. DFT relaxations from its two sides gave the structures before and after it. Those could stop at 0.05 eV/Å, so either may be a shelf and no true minimum.", "top_above_the_reactants_eV": {"rev-vdW-DF2": 0.88, "r²SCAN+rVV10": 0.86, "optB88-vdW": 0.94, "RPBE": 0.96, "range": "0.10 eV, 11% of their mean size (0.08 eV without RPBE)"}, "reaction_energy_eV": {"rev-vdW-DF2": -0.47, "r²SCAN+rVV10": -0.54, "optB88-vdW": -0.56, "RPBE": -0.71, "range": "0.24 eV, 42% of their mean size (0.09 eV without RPBE)", "signs": "agree"}, "rates": {"about": "By transition-state theory, at kT/h over the highest in free energy of the top and the two sides, with no tunnelling, diffusion or count of equivalent paths. Where two fragments meet, a constant is per site, and is to be multiplied by both coverages. The adsorbate's atoms vibrate harmonically on a rigid slab, with imaginary modes and those under 50 cm⁻¹ raised to that, which understates the entropy of what is loosely bound.", "°C": [200, 300, 400], "forward": {"rev-vdW-DF2_zero_point_change_to_the_top_eV": -0.06, "rev-vdW-DF2_prefactor_over_the_top_at_300_°C_per_s": "8.0e+12", "log10_rate_constant_per_s": {"rev-vdW-DF2": [4.1, 5.7, 6.8], "r²SCAN+rVV10": [4.4, 5.9, 7.0], "optB88-vdW": [3.5, 5.2, 6.4], "RPBE": [3.3, 5.1, 6.3], "range": [1.1, 0.8, 0.7], "range_without_RPBE": [0.9, 0.7, 0.6]}}, "backward": {"rev-vdW-DF2_zero_point_change_to_the_top_eV": -0.05, "rev-vdW-DF2_prefactor_over_the_top_at_300_°C_per_s": "1.1e+12", "log10_rate_constant_per_s": {"rev-vdW-DF2": [-1.8, 0.6, 2.3], "r²SCAN+rVV10": [-2.3, 0.2, 2.0], "optB88-vdW": [-3.5, -0.8, 1.1], "RPBE": [-5.1, -2.1, 0.0], "range": [3.3, 2.7, 2.3], "range_without_RPBE": [1.7, 1.4, 1.2]}}}, "in_rev-vdW-DF2": {"apart": {"CCHCHC(O)CCHCHC*": "C to 3 Pt (×2); C to 1 Pt (×4); C to 2 Pt", "CCHCHC*": "C to 3 Pt (×2); C to 1 Pt (×2)", "CCHCHCO*": "C to 3 Pt; C to 1 Pt"}, "along_the_path": {"before": {"eV_against_the_top_on_the_structures_mesh": -0.87, "parting_C6–C7_Å": 1.52, "bonded": "C to 3 Pt (×2); C to 1 Pt (×4); C to 2 Pt"}, "top": {"eV_against_the_top_on_the_structures_mesh": 0.0, "parting_C6–C7_Å": 1.97, "bonded": "C to 3 Pt (×3); C to 1 Pt (×5)"}, "after": {"eV_against_the_top_on_the_structures_mesh": -0.7, "parting_C6–C7_Å": 2.65, "bonded": "C to 3 Pt (×3); C to 1 Pt (×5)"}}, "at_the_top": {"bonds_to_the_slab_Å": {"C1–Pt(s)": [1.97, 2.02, 2.09], "C2–Pt(s)": [2.24], "C4–Pt(s)": [2.23], "C6–Pt(s)": [2.0, 2.06, 2.28], "C7–Pt(s)": [2.25], "C9–Pt(s)": [2.1], "C11–Pt(s)": [2.15], "C13–Pt(s)": [1.96, 2.02, 2.12]}, "own_bonds_Å": {"C1–C2": 1.43, "C2–C4": 1.48, "C4–C6": 1.44, "C7–O8": 1.2, "C7–C9": 1.54, "C9–C11": 1.53, "C11–C13": 1.43}, "bader_charge_e": -0.6, "bader_charges_e": {"C1": -0.25, "C2": -0.02, "C4": -0.03, "C6": -0.24, "C7": 0.96, "O8": -1.06, "C9": -0.03, "C11": -0.04, "C13": -0.24}, "work_function_eV": {"clean": 5.95, "with_it": 5.26}, "d_band_centre_of_the_bonded_atoms_when_clean_eV": -2.18, "largest_move_of_a_slab_atom_Å": 0.27, "wavenumbers_cm-1": "451i 112 173 264 269 288 322 364 386 412 428 452 467 493 498 562 585 631 650 758 787 812 841 870 920 944 958 1092 1113 1141 1151 1236 1272 1323 1690 2932 3026 3057 3073", "structure_Å": "C1 0.00 0.00 1.13; C2 -1.04 0.38 2.04; H3 -0.89 1.09 2.85; C4 -2.19 -0.55 2.07; H5 -2.89 -0.53 2.91; C6 -1.98 -1.75 1.29; C7 -2.23 -3.46 2.23; O8 -2.90 -3.35 3.22; C9 -1.19 -4.57 1.97; H10 -0.36 -4.52 2.71; C11 -1.97 -5.89 1.97; H12 -2.76 -6.01 2.72; C13 -1.51 -7.00 1.20; Pt(s) -0.48 -1.60 -0.02; Pt(s) -1.08 1.44 0.07; Pt(s) 1.71 0.29 0.21; Pt(s) -3.27 -0.26 0.14; Pt(s) -3.03 -3.12 0.16; Pt(s) -0.33 -4.32 0.08; Pt(s) -2.74 -5.80 -0.04; Pt(s) -2.23 -8.64 0.26; Pt(s) 0.08 -7.02 0.05"}}, "run_times": ["a search for a fragment's poses with the learned potential PET-MAD (89 atoms): 891 s on 16 vCPUs (AMD EPYC).", "a search for a step's saddles with the learned potential PET-MAD (89 atoms): 1,054 s on 16 vCPUs (AMD EPYC).", "rev-vdW-DF2 search for a saddle and its ends in our DFT code, with the learned potential PET-MAD choosing the steps (89 atoms): 747 s on 16 vCPUs (AMD EPYC).", "rev-vdW-DF2 relaxation of a slab in our DFT code (76 atoms): 85 s on 16 vCPUs (Intel Xeon).", "rev-vdW-DF2 single point on a slab in our DFT code, with a search for lower electronic states, 3 runs (76 to 89 atoms): 26 to 623 s each on 16 vCPUs (AMD EPYC).", "r²SCAN+rVV10 single point on a slab in our DFT code, with a search for lower electronic states, 2 runs (76 to 89 atoms): 201 to 594 s each on 16 vCPUs (AMD EPYC, Intel Xeon).", "optB88-vdW single point on a slab in our DFT code, with a search for lower electronic states, 2 runs (76 to 89 atoms): 106 to 184 s each on 16 vCPUs (AMD EPYC, Intel Xeon).", "RPBE single point on a slab in our DFT code, with a search for lower electronic states, 2 runs (76 to 89 atoms): 84 to 88 s each on 16 vCPUs (AMD EPYC, Intel Xeon).", "searches for saddles and their ends with a learned potential, and not DFT (89 atoms): 29 s on one shared H100.", "rev-vdW-DF2 force constants of an adsorbate by finite differences in our DFT code, 3 runs (89 atoms): 563 to 707 s each on 16 vCPUs (AMD EPYC)."]}